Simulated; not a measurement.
{"formula": "CuMnO2", "space_group": "C2/m", "property": "orbital make-up of the electronic states", "method": {"name": "r²SCAN+U (U = 1.7 eV on Mn), with Löwdin's projections of the states", "program": "our DFT code", "known_error": "In our tests on eleven compounds of Cr to Ni, VASP's U, which acts on other orbitals than our DFT code's, gave the d states 1 to 9 points more of the valence edge, in one made the lowest empty state another band's, and moved the d states' centre up by up to 0.4 eV and the anion's p down by up to 0.6 in the five where those were compared, while another choice of orbitals often changes a share by 10 to 60% of itself."}, "notes": ["Our DFT code projects the states on free atoms' orbitals, made orthogonal by Löwdin's method, and our own script averages over energy, so counts and shares are approximate.", "A shell's centre is the mean energy of the middle 80% of its filled states, over all its element's atoms, and its marks are the means around their 10% and 90% points. Its count includes its share of the bonds, so a formally empty shell has one too.", "What a shell has below the lowest energy that is counted, as in the 2s bands of N, O and F, is left out, so its count can be short.", "Energies are from the valence-band top, and states are counted down to −12 eV. A shell may have gaps between its marks, so its centre is a mean and needn't be a level. Weight in a distant band can pull a mark far out, and the centre too.", "The U lowers the filled states of the shell that it acts on and raises the empty ones, so these figures depend on its size.", "The shares of the highest filled and the lowest empty state are means over any states that are degenerate with them. Those within 0.3 eV can differ, since a flatter band nearby can outweigh that state.", "The rest of the states lies in shells that aren't named, such as most elements' outer s, or in no orbital, as between the atoms. Most metals' empty p shells aren't projected on, so their neighbours' counts and shares take in part of that weight.", "The remaining notes are on the crystal's structure and ground state.", "In our tests on oxides, the gap in r²SCAN with a U missed measured ones by 0.5 eV on average, and was about as often too wide as too narrow.", "r²SCAN+U can choose the wrong magnetic order, or give one to a crystal that really has none."], "caution": "The crystal's structure or ground state is in some doubt; see the notes after the results.", "structure": {"cell": {"a": 5.617, "b": 2.895, "c": 5.87, "beta": 103.99}, "sites": [["Cu", "2a", 0, 0, 0], ["Mn", "2d", 0, 0.5, 0.5], ["O", "4i", 0.0937, 0, 0.3197]], "relaxed_in": "r²SCAN+U (U = 1.7 eV on Mn)", "starting_structure": "a calculated one from the Materials Project"}, "values": {"filled_shells": {"Cu 3d": {"electrons_per_atom": 9.6, "centre_eV": -1.63, "lower_mark_eV": -3.7, "upper_mark_eV": -0.7}, "Mn 3d": {"electrons_per_atom": 4.9, "centre_eV": -4.25, "lower_mark_eV": -6.7, "upper_mark_eV": -1.7}, "O 2p": {"electrons_per_atom": 5.1, "centre_eV": -4.75, "lower_mark_eV": -6.8, "upper_mark_eV": -1.8}}, "shares_within_0.3_eV_of_the_valence_band_top_percent": {"Cu 3d": 63, "O 2p": 19, "Mn 3d": 7, "the rest": 11}, "shares_within_0.3_eV_of_the_conduction_band_bottom_percent": {"Mn 3d": 49, "O 2p": 31, "Cu 3d": 8, "the rest": 13}, "shares_of_the_highest_filled_state_percent": {"Cu 3d": 65, "O 2p": 21, "Mn 3d": 4, "the rest": 10}, "shares_of_the_lowest_empty_state_percent": {"Mn 3d": 49, "O 2p": 27, "Cu 3d": 10, "the rest": 14}}, "ground_state": {"method": "r²SCAN+U", "program": "our DFT code", "energy_above_hull_meV_per_atom": 0, "magnetic_order": "antiferromagnetic"}, "notes_on_the_results": {"notes": ["The remaining notes are on the crystal's structure and ground state.", "In its magnetic order, a distortion strains the crystal by up to 0.3%, which is averaged out in the structure that is given.", "The electrons with a U may settle in several states, and this is the lowest that a search found in this cell."]}, "run_times": {"this_property": ["Our DFT code, r²SCAN+U single point with density of states (8 atoms, 300 k-points, 1,980-point k-mesh for the density of states, spin-polarised): 52 s on 16 vCPUs (AMD EPYC)."]}}